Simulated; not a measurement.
{"formula": "Sr2Pt3O9", "space_group": "I23", "property": "magnetic moments under pressure", "method": {"name": "r²SCAN, from cells of slightly less and more volume with the shape and atoms relaxed, at 0 K", "program": "dft", "known_error": "In our tests of r²SCAN on three strongly magnetic metals, the net moment's fall with pressure was within 12% of the measured one in two of them, but three times too small in YFe₂, and in 29 crystals whose d ln m/d ln V was 1 or more, another meta-GGA found no magnetic order in half, and typically differed by a factor of two in the rest."}, "notes": ["The values leave out spin–orbit coupling.", "The remaining notes are on the crystal's structure and ground state.", "Without a U, r²SCAN can turn an insulating oxide or halide with moments into a metal.", "r²SCAN can give a metal moments that are too large, or that the real one lacks, and can choose the wrong order."], "caution": "The crystal's structure or ground state is in some doubt; see the notes after the results.", "values": {"log_moment_slope_with_log_volume": 0.03, "hydrostatic_bulk_modulus_GPa": 70.4}, "structure": {"cell": {"a": 9.285}, "sites": [["Sr", "8c", 0.1979, 0.1979, 0.1979], ["Pt", "12e", 0.3425, 0.5, 0], ["O", "12d", 0.3536, 0, 0], ["O", "24f", 0.0194, 0.3316, 0.7114]], "relaxed_in": "r²SCAN", "starting_structure": "a guess, made by putting other elements into another crystal's structure, and relaxing or resizing it with learned potentials"}, "ground_state": {"method": "r²SCAN", "program": "dft", "energy_above_hull_meV_per_atom": 0, "magnetic_order": "ferromagnetic", "kind_of_order_is_decided_in_this_method": false}, "notes_on_the_results": {"notes": ["With 2% less and more volume (steps of 0.02 in ln V), and the shape and atoms relaxed, in the same magnetic order, the pressure changes by +1.48 and −1.33 GPa, which is a bulk modulus of 70.4 GPa.", "The integral of the spin density's size, which is 0.15 μB per atom, changes by −0.07% when squeezed and by +0.06% when stretched, so d ln m/d ln V is 0.03. The net moment doesn't change.", "The remaining notes are on the crystal's structure and ground state.", "The magnetic order is undecided, since the lowest states are too close to rank with confidence.", "The ground state's Fermi level lies about 0.5 eV below a gap of about 1.7 eV, with 4 holes between them for every 28 atoms."]}, "run_times": {"this_property": ["r²SCAN relaxation in a fixed cell, 3 runs (28 atoms, 6×6×6 k-mesh, spin-polarised): from 37 s (1 step) to 84 s (5 steps) on 16 vCPUs (AMD EPYC), summing to 3.4 min."]}}